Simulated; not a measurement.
{"formula": "Y2ZrO5", "space_group": "Pnma", "property": "dielectric response", "method": {"name": "r²SCAN perturbation theory, at 0 K", "program": "dft", "known_error": "In our tests against measurements, in r²SCAN, electronic permittivities under 5, in transition metals' compounds, were typically 10% off (4 crystals), and static ones from 20 to 40 were 16% off (20, mostly measured at room temperature)."}, "notes": ["The indices and the reflectance, at normal incidence, hold well below the gap and above the vibrations, and the polarisability is by Clausius and Mossotti's relation. A single permittivity is a mean over directions, and the single index and the reflectance follow from the mean electronic permittivity. The principal indices are listed lowest first, and the birefringence is their spread.", "Tensors have x along a and y in the plane of a and b, and a Born tensor is that of the atom at its site's listed position, with a row for each direction of the field. An element's sites are numbered in the structure's order.", "The listed frequencies are harmonic, at Γ and transverse, with each degenerate set given once. Stability away from Γ wasn't calculated.", "The remaining notes are on the crystal's structure and ground state.", "The gap in r²SCAN is typically 20 to 30% too narrow, by our tests."], "caution": "Some of these results are doubtful; see the notes after them.", "structure": {"cell": {"a": 9.63, "b": 6.559, "c": 5.972}, "sites": [["Y", "8d", 0.1747, 0.0015, 0.0176], ["Zr", "4c", 0.0055, 0.25, 0.5611], ["O", "4c", 0.004, 0.25, 0.9421], ["O", "4c", 0.1843, 0.25, 0.3331], ["O", "4c", 0.2926, 0.25, 0.8117], ["O", "8d", 0.0949, 0.5283, 0.6538]], "relaxed_in": "r²SCAN", "starting_structure": "a calculated one from the Alexandria database"}, "values": {"static_permittivity": 20.3, "electronic_permittivity": 4.67, "ionic_permittivity": 15.6, "refractive_index": 2.16, "principal_refractive_indices": [2.13, 2.165, 2.189], "birefringence": 0.059, "reflectance_below_the_gap": 0.135, "electronic_polarisability_Å3_per_formula_unit": 12.4, "static_permittivity_tensor": [[21.4, 0, 0], [0, 21.2, 0], [0, 0, 18.2]], "electronic_permittivity_tensor": [[4.69, 0, 0], [0, 4.79, 0], [0, 0, 4.54]], "born_charges_e": [{"site": "Y", "mean": 3.84, "tensor": [[3.9, 0.08, 0.09], [-0.09, 3.8, -0.25], [0.08, -0.24, 3.81]]}, {"site": "Zr", "mean": 5.03, "tensor": [[4.95, 0, -0.08], [0, 5.71, 0], [-0.22, 0, 4.42]]}, {"site": "O1", "mean": -2.47, "tensor": [[-2.63, 0, -0.04], [0, -2.5, 0], [-0.04, 0, -2.29]]}, {"site": "O2", "mean": -2.51, "tensor": [[-2.44, 0, 0.25], [0, -2.47, 0], [0.3, 0, -2.61]]}, {"site": "O3", "mean": -2.58, "tensor": [[-2.79, 0, 0.06], [0, -2.56, 0], [-0.15, 0, -2.38]]}, {"site": "O4", "mean": -2.57, "tensor": [[-2.44, 0, -0.44], [-0.06, -2.89, 0.31], [-0.37, 0.23, -2.38]]}], "infrared_active_frequencies_cm-1": [141, 145, 146, 155, 205, 218, 227, 236, 242, 265, 280, 284, 292, 309, 313, 317, 343, 345, 356, 360, 387, 388, 392, 413, 445, 462, 476, 490, 500, 512, 514, 599, 631, 643, 660], "permittivity_that_each_adds": [0.11, 0.01, 0.22, 0.07, 0.28, 0.01, 2.03, 0.04, 0.03, 0.3, 2.01, 0.0, 2.86, 3.11, 2.67, 0.13, 0.04, 0.11, 0.73, 0.22, 0.1, 0.02, 0.16, 0.0, 0.0, 0.0, 0.2, 0.04, 0.01, 0.03, 0.02, 0.0, 0.02, 0.0, 0.01], "other_optical_frequencies_cm-1": [76, 91, 105, 116, 129, 138, 146, 158, 163, 172, 176, 189, 199, 199, 205, 206, 225, 243, 243, 249, 256, 258, 278, 285, 291, 292, 304, 324, 331, 336, 340, 341, 343, 348, 360, 375, 397, 400, 408, 412, 415, 452, 469, 471, 479, 486, 515, 519, 521, 523, 529, 534, 552, 571, 575, 598, 637, 645], "highest_polar_longitudinal_frequency_cm-1": 674}, "ground_state": {"method": "r²SCAN", "program": "dft", "energy_above_hull_meV_per_atom": 30, "magnetic_order": "none"}, "notes_on_the_results": {"notes": ["The k-mesh may be coarse for the vibrations. It wasn't refined further, since a small error in their forces would change the static permittivity by under 4%.", "Of the 15.6 that the ions add to the mean permittivity, 3.11 comes from the vibration at 309 cm⁻¹ (kinetic energy 77% O and 17% Zr), 2.86 from that at 292 cm⁻¹ (80% O and 16% Zr) and 2.67 from that at 313 cm⁻¹ (87% O). The lowest vibration that adds 0.1 or more is at 141 cm⁻¹ (60% Y and 33% Zr), and adds 0.11. The polar vibrations' mean frequency, weighted by what each adds and taken over inverse squares, is 277 cm⁻¹.", "The lowest optical vibration's kinetic energy is 92% Y, and the highest one's 100% O.", "The structure's symmetry forbids piezoelectricity."]}, "run_times": {"this_property": ["r²SCAN DFPT Γ-point phonons, permittivity and Born charges with their ground state (32 atoms, 24 k-points, further k-points of its own for the field's response): 6 s on one H100 GPU."]}}